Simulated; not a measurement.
{"formula": "SrHfBi2", "space_group": "R-3m", "property": "relaxed structure and formation energy", "method": {"name": "r²SCAN+rVV10", "program": "dft"}, "notes": ["A learned potential took the relaxation's first steps, and DFT finished it. No distortion of lower symmetry was looked for, except any that an order of spins or orbitals brings, so the crystal may be unstable against one.", "The values with spin–orbit coupling rest on a further run, with no atom moved. All the others leave it out.", "The hull is built from a list of measured and predicted phases of these elements, in the same method. Most of those were relaxed by a learned potential and then loosely by DFT, which in a few left the potential's cell as it was.", "In our tests the cohesive energies of 22 transition metals missed by 0.4 eV per atom on average, and a compound carries its elements' errors in proportion.", "Without spin–orbit coupling, which lowers free atoms of Tl, Pb, Bi and Po, the cohesive energy is too high.", "The states at the Fermi level are averaged over about 0.1 eV.", "The formation energy is relative to fcc Sr (ferromagnetic in r²SCAN+rVV10, unlike the real metal; the moments lower that metal by about 8 meV per Sr atom), hcp Hf and rhombohedral Bi.", "Our list of phases has no other structure of this formula, so none was compared."], "values": {"formation_energy_eV_per_atom": -0.665, "energy_above_hull_meV_per_atom": 0, "cohesive_energy_eV_per_atom": 4.1, "band_gap_eV": 0.0, "states_at_fermi_level_per_eV_per_atom": 0.18, "unenhanced_sommerfeld_coefficient_mJ_per_K2_per_mol_of_atoms": 0.42, "density_g_per_cm3": 9.04, "volume_Å3_per_atom": 31.41, "magnetic_order": "none", "formation_energy_with_spin_orbit_eV_per_atom": -0.657, "band_gap_with_spin_orbit_eV": 0.0, "states_at_fermi_level_with_spin_orbit_per_eV_per_atom": 0.22, "dimensions_of_bonding": 3, "is_polar": false, "nearest_neighbours_Å": {"Hf–Bi": 3.0, "Sr–Bi": 3.33}, "neighbours": {"Sr": "6 Bi at 3.33 Å [octahedron, angles 82 to 98°]", "Hf": "6 Bi at 3.00 Å [octahedron]", "Bi": "3 Hf at 3.00 Å and 3 Sr at 3.33 Å"}, "lowest_mixture_of_other_formulas": [{"formula": "HfBi", "space_group": "Cmcm", "share_of_atoms": 0.5, "formation_energy_eV_per_atom": -0.286, "structure_is_from": "the Materials Project"}, {"formula": "Sr11Bi10", "space_group": "I4/mmm", "share_of_atoms": 0.404, "formation_energy_eV_per_atom": -1.06, "structure_is_from": "the Materials Project"}, {"formula": "Sr2Bi3", "space_group": "Pnna", "share_of_atoms": 0.096, "formation_energy_eV_per_atom": -0.855, "structure_is_from": "the Materials Project"}], "energy_above_that_mixture_meV_per_atom": -12}, "structure": {"cell": {"a": 4.354, "c": 22.96}, "sites": [["Sr", "3a", 0, 0, 0], ["Hf", "3b", 0, 0, 0.5], ["Bi", "6c", 0, 0, 0.2383]], "relaxed_in": "r²SCAN+rVV10", "before_relaxation": {"source": "a calculated one from the Alexandria database", "space_group": "R-3m", "cell": {"a": 4.387, "c": 23.261}, "sites": [["Sr", "3a", 0, 0, 0], ["Hf", "3b", 0, 0, 0.5], ["Bi", "6c", 0, 0, 0.2379]]}}, "notes_on_the_results": {"notes": ["The relaxed crystal is itself among the listed phases, one built by analogy with a form of SrHfSb₂.", "No moments survive from a start with parallel spins.", "Its electrons could fill whole bands, but these overlap the next by at least 1.01 eV."], "on_the_method": {"known_error": "On compounds with a large volume per atom in our tests, it missed measured formation enthalpies by 0.06 eV per atom and volumes by 1.7% on average. Its competing phases and elements may have used any of our builds. Put on one zero, their energies agreed within 0.13 meV per atom in nine of ten, but about one magnetic run in fifty ended in another state."}}, "run_times": {"relaxation_and_ground_state": ["The learned potential PET-MAD, first guess at the structure, which DFT may not use (4 atoms): 13 s on 4 vCPUs (Intel Xeon).", "r²SCAN+rVV10 single point, 3 runs (4 atoms): from 5 s (256 k-points, spin-polarised, light settings) to 7 s (81 k-points, spin-polarised) on 4 vCPUs (AMD EPYC), summing to 18 s.", "r²SCAN+rVV10 relaxation (4 atoms, 338 k-points, 5 steps): 14 s on 4 vCPUs (AMD EPYC).", "r²SCAN+rVV10 relaxation (4 atoms, 2,025 k-points, 3 steps): 11 s on 16 vCPUs (AMD EPYC).", "r²SCAN+rVV10 single point with band energies (4 atoms, 392 k-points, bands at 180 k-points): 12 s on 4 vCPUs (AMD EPYC).", "r²SCAN+rVV10 single point with density of states (4 atoms, 1,323 k-points): 7 s on 16 vCPUs (Intel Xeon).", "r²SCAN+rVV10+SOC single point with density of states (4 atoms, 1,323 k-points): 12 s on 16 vCPUs (AMD EPYC).", "Together these used 12 vCPU-minutes."]}}